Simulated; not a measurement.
{"formula": "Sc6IrBi2", "space_group": "P-62m", "property": "a calculation that gave no result", "of": {"calculation": "magnetocrystalline anisotropy", "settings": {"functional": "r2SCAN", "self-consistent": false}}, "method": {"name": "magnetocrystalline anisotropy, for the crystal as relaxed in r²SCAN", "program": "dft"}, "caution": "The crystal's structure or ground state is in some doubt; see the notes after the results.", "structure": {"cell": {"a": 7.794, "c": 3.987}, "sites": [["Sc", "3f", 0.385, 0, 0], ["Sc", "3g", 0.7654, 0, 0.5], ["Ir", "1a", 0, 0, 0], ["Bi", "2d", "1/3", "2/3", 0.5]], "relaxed_in": "r²SCAN", "starting_structure": "a calculated one from the Alexandria database"}, "ground_state": {"method": "r²SCAN", "program": "dft", "energy_above_hull_meV_per_atom": 1, "magnetic_order": "ferromagnetic"}, "notes_on_the_results": {"notes": ["The anisotropy is not settled, since the spins' response to spin–orbit coupling could not be solved.", "The remaining notes are on the crystal's structure and ground state.", "DFT often gives a metal weak moments that the real one lacks, so this one's may not be real."]}, "run_times": {"this_calculation": ["r²SCAN single point with force-theorem magnetic anisotropy, stopped by an error (9 atoms, 250 k-points, spin-polarised): 43 s on 16 vCPUs (AMD EPYC)."]}}